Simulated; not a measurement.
{"formula": "K2UTe2Se", "space_group": "C2/m", "property": "magnetic ground state among collinear orders", "method": {"name": "r²SCAN+rVV10", "program": "dft", "known_error": "On compounds of Ce, Yb and the actinides in our tests, it told rightly whether a magnet has a net moment or is an antiferromagnet in 29 of 41, and gave moments to 30 of 43 that have no magnetic order. Its competing phases and elements may have used any of our builds. Put on one zero, their energies agreed within 0.13 meV per atom in nine of ten, but about one magnetic run in fifty ended in another state."}, "notes": ["The moments are spins alone, and a site's is that within a sphere whose radius is about 0.4 of its atom's shortest bond.", "The values with spin–orbit coupling rest on a further run, with no atom moved and the spins started along c. All the others leave it out. A small change in an actinide's spin doesn't show that the coupling matters little.", "The polarisation is averaged over about 0.1 eV.", "A partly filled 5f shell has several states in r²SCAN, and a calculation can end in one that is up to 0.1 eV per atom above the lowest, with another gap and another ranking of the magnetic orders. In our tests, r²SCAN's volumes for metals with moments on uranium ran from 4% too small to 7% too large.", "The moments on uranium are the spins alone, without the orbital moment, which opposes the spin and is usually as large or larger. The real moments on uranium, and their order, may be quite different, and in many such metals they vanish.", "The ground state's two gaps alone don't show whether spin–orbit coupling has inverted the bands.", "r²SCAN+rVV10 can give a metal moments that are too large, or that the real one lacks, and can choose the wrong order."], "caution": "Some of these results are doubtful; see the notes after them.", "values": {"magnetic_order": "ferromagnetic", "kind_of_order_is_decided_in_this_method": false, "net_moment_μB_per_formula_unit": 2.0, "magnetisation_T": 0.11, "site_moments_μB": {"U": 2.14, "Te": -0.1, "Se": -0.08}, "spin_polarisation_at_fermi_level_percent": 100, "whole_band_gap_of_the_insulating_spin_eV": 2.32, "with_spin_orbit": {"sizes_of_spin_moments_μB": {"U": 1.98}, "net_spin_moment_μB_per_formula_unit": 1.91}, "without_it_on_the_same_k_points": {"sizes_of_spin_moments_μB": {"U": 2.14}, "net_spin_moment_μB_per_formula_unit": 2.0}, "list_of_orders_from_another_structure_or_filling": [{"order": "spins opposed in none of the U–U pairs at 4.27 Å, half at 4.61 Å and none at 8.34 Å", "energy_meV_per_magnetic_atom": -62}, {"order": "spins opposed in none of the U–U pairs at 4.27 Å, half at 4.61 Å and all at 8.34 Å", "energy_meV_per_magnetic_atom": -61}, {"order": "spins opposed in all of the U–U pairs at 4.27 Å, all at 4.61 Å and all at 8.34 Å", "energy_meV_per_magnetic_atom": -51}, {"order": "spins opposed in all of the U–U pairs at 4.27 Å, all at 4.61 Å and none at 8.34 Å", "energy_meV_per_magnetic_atom": -50}, {"order": "parallel spins", "energy_meV_per_magnetic_atom": 0}]}, "structure": {"cell": {"a": 7.893, "b": 13.492, "c": 8.248, "beta": 108.22}, "sites": [["K", "2a", 0, 0, 0], ["K", "2d", 0, 0.5, 0.5], ["K", "4g", 0, 0.3571, 0], ["U", "4h", 0, 0.1588, 0.5], ["Te", "8j", 0.2436, 0.185, 0.2755], ["Se", "4i", 0.1953, 0, 0.7019]], "relaxed_in": "r²SCAN+rVV10", "starting_structure": "a calculated one, made by putting other elements into a structure from the Materials Project or the Crystallography Open Database and relaxing it with the learned potential PET-OMat"}, "ground_state": {"method": "r²SCAN+rVV10", "program": "dft", "energy_above_hull_meV_per_atom": 1}, "notes_on_the_results": {"notes": ["By their coarse meshes of k-points, the list's energies can be several meV off.", "The magnetic order is undecided, since an order that lay near or below parallel spins in rougher runs has no final run on this structure. The values are for the lowest that has one.", "This is the lowest state found from 13 collinear starts. The list's distances and energies, per U, are from rougher runs with fewer k-points, on the structure to which parallel spins first relaxed. With the two compared states relaxed and with the full k-points, the best other state lies 18.7 meV per U higher. The gap depends on the magnetic order: on the k-points of the final runs in r²SCAN+rVV10, an order with opposed spins at +18.7 meV per U has a gap of about 0.4 eV, where the given order has none. The list leaves out further states, from −41 up.", "Parallel spins gain 123 meV per U in another structure, to which an opposed order led. Much of that gain may come from another filling of the f orbitals, and not from the atoms' moves.", "Another order, which lay 61 meV per U below parallel spins in the rougher runs, has no final run on this state's structure. So their lead may be smaller.", "The list is from before parallel spins gained 123 meV per U, so its differences hold much of that gain, and aren't couplings of the spins.", "It is a half-metal, with its gap in the minority spin. DFT can miss strong correlation in the 5f bands of uranium, so the real states at the Fermi level may be quite different.", "The ground state's bands, in r²SCAN+rVV10, touch or overlap only slightly, and that functional can close a real gap."]}}